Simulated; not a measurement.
{"formula": "Ca2MoF8", "space_group": "C2/m", "property": "orbital make-up of the electronic states", "method": {"name": "r²SCAN+U (U = 2.7 eV on Mo), with Löwdin's projections of the states", "program": "our DFT code", "known_error": "In our tests on eleven compounds of Cr to Ni, VASP's U, which acts on other orbitals than our DFT code's, gave the d states 1 to 9 points more of the valence edge, in one made the lowest empty state another band's, and moved the d states' centre up by up to 0.4 eV and the anion's p down by up to 0.6 in the five where those were compared, while another choice of orbitals often changes a share by 10 to 60% of itself."}, "notes": ["Our DFT code projects the states on free atoms' orbitals, made orthogonal by Löwdin's method, and our own script averages over energy, so counts and shares are approximate.", "A shell's centre is the mean energy of the middle 80% of its filled states, over all its element's atoms, and its marks are the means around their 10% and 90% points. Its count includes its share of the bonds, so a formally empty shell has one too.", "What a shell has below the lowest energy that is counted, as in the 2s bands of N, O and F, is left out, so its count can be short.", "Energies are from the valence-band top, and states are counted down to −12 eV. A shell may have gaps between its marks, so its centre is a mean and needn't be a level. Weight in a distant band can pull a mark far out, and the centre too.", "The U lowers the filled states of the shell that it acts on and raises the empty ones, so these figures depend on its size.", "The shares of the highest filled and the lowest empty state are means over any states that are degenerate with them. Those within 0.3 eV can differ, since a flatter band nearby can outweigh that state.", "The rest of the states lies in shells that aren't named, such as most elements' outer s, or in no orbital, as between the atoms. Most metals' empty p shells aren't projected on, so their neighbours' counts and shares take in part of that weight.", "The empty d shell of Ca is projected on for the shares, and not for the counts.", "The d shell of Ca is wide enough to take in part of the neighbours' states, so its weight in the filled states can be too high.", "The remaining notes are on the crystal's structure and ground state.", "The gap in r²SCAN+U may be too narrow, but a U on Mo or W can also open a gap in a crystal that is really a metal.", "r²SCAN+U can choose the wrong magnetic order, or give one to a crystal that really has none."], "caution": "The crystal's structure or ground state is in some doubt; see the notes after the results.", "values": {"filled_shells": {"Mo 4d": {"electrons_per_atom": 3.4, "centre_eV": -3.46, "lower_mark_eV": -6.0, "upper_mark_eV": -0.2}, "F 2p": {"electrons_per_atom": 5.7, "centre_eV": -3.1, "lower_mark_eV": -5.3, "upper_mark_eV": -1.8}}, "shares_within_0.3_eV_of_the_valence_band_top_percent": {"Mo 4d": 57, "F 2p": 39, "Ca 3d": 1, "the rest": 3}, "shares_within_0.3_eV_of_the_conduction_band_bottom_percent": {"Mo 4d": 76, "F 2p": 14, "Ca 3d": 1, "the rest": 9}, "shares_of_the_highest_filled_state_percent": {"Mo 4d": 55, "F 2p": 42, "the rest": 3}, "shares_of_the_lowest_empty_state_percent": {"Mo 4d": 77, "F 2p": 13, "Ca 3d": 1, "the rest": 10}, "other_spins_edge_below_the_valence_band_top_eV": 1.54, "other_spins_edge_above_the_conduction_band_bottom_eV": 0.93, "top_and_bottom_have_opposite_spins": false}, "structure": {"cell": {"a": 11.343, "b": 3.664, "c": 8.031, "beta": 105.85}, "sites": [["Ca", "4i", 0.2368, 0, 0.6888], ["Mo", "2a", 0, 0, 0], ["F", "4i", 0.0812, 0, 0.8103], ["F", "4i", 0.184, 0, 0.1275], ["F", "4i", 0.329, 0, 0.4687], ["F", "4i", 0.4497, 0, 0.8579]], "relaxed_in": "r²SCAN+U (U = 2.7 eV on Mo)", "starting_structure": "a calculated one from the Alexandria database"}, "ground_state": {"method": "r²SCAN+U", "program": "our DFT code", "energy_above_hull_meV_per_atom": 71, "magnetic_order": "ferromagnetic", "kind_of_order_is_decided_in_this_method": false}, "notes_on_the_results": {"notes": ["The remaining notes are on the crystal's structure and ground state.", "The magnetic order is undecided, since the lowest states are too close to rank with confidence.", "The gap depends on the order: in r²SCAN+U and on the same k-points, another state, with opposed spins and no net moment, has a gap that is 0.07 eV wider.", "The electrons with a U may settle in several states, and this is the lowest that a search found in this cell.", "A U works against bonds between atoms of Mo or W, and favours moments in their place. In this crystal, atoms of Mo or W have moments, and their polyhedra share edges or faces. Not all such neighbours really bond. But if these do, their moments, their couplings and the gap may be false, and a form with shorter bonds may be more stable."]}, "run_times": {"this_property": ["Our DFT code, r²SCAN+U single point with density of states, 2 runs (11 atoms, 196 k-points, 1,792-point k-mesh for the density of states, spin-polarised): 53 to 55 s each on 16 vCPUs (AMD EPYC).", "Of these, the runs added for the analysis of the shells (methods run: r²SCAN+U) used 14 vCPU-minutes.", "Of these, the runs added for the analysis of the band edges (methods run: r²SCAN+U) used 15 vCPU-minutes.", "A calculation may also rest on runs that weren't added for it."]}}